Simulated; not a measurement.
{"material": "amorphous Si₀.₈Al₀.₂O₁.₆₃N₀.₁₈ on GaN", "family": "amorphous insulators on GaN and silicon carbide", "design": {"channel": "GaN", "host": "Si", "guest": "Al", "share": 0.2, "nitrogen": 0.1}, "what": "one periodic stack of amorphous Si₀.₈Al₀.₂O₁.₆₃N₀.₁₈ and GaN(0001), with two interfaces", "formula": "Al9Ga120H18N129O81Si36", "method": "Quenched from the melt with the learned potential PET-MAD, and partly relaxed in r²SCAN with the channel's inner planes held. The barriers use this stack's line-up, HSE06 edges for the channel, and dielectric-dependent PBE0 edges for the vibrating glass. The channel is two mirrored halves, whose backs are capped with hydrogen and face each other across a gap.", "check_against_measurements": {"summary": "Barriers for holes were compared with 18 photoemission values from three groups, mostly of simple oxides on GaN. A change of insulator within one group's values was 0.63 eV off, against 1.03 eV for predicting no change, but among the metal oxides alone it was hardly better than predicting no change. Barriers for electrons failed the same check (1.6 eV off, no better than no change), and oxynitrides, the interface's own dipole and the other properties are unchecked.", "properties": {"barrier for holes": {"bar": "missed, with an error in a change of 0.63 eV, where 0.5 was allowed and predicting no change gives 1.03", "least_change_taken_as_resolved": "0.65 eV"}}, "failed": {"barrier for electrons": "an error in a change of 1.63 eV, against a bar of 0.50 and 1.60 for predicting no change"}}, "known_limit": "Against 12 measured cases on GaN and SiC, ten of this method's conduction edges were within about 0.8 eV, as often high as low. MgO's was about 3 eV too low, and that of an oxide of Al and Ti 1.5 eV too high. So a change in the barrier for electrons between insulators was no better than predicting none.", "caveats": ["By our own rule, a cell is partly crystallised if its cations' strongest Bragg peak is over half a perfect crystal's. Glassy ones have 0.15 to 0.4 of it, and some lie between.", "The hybrid's gaps of these glasses can miss those of real films by about 2 eV either way. Silica's is 9.9 eV against a measured 8.9 (Afanas'ev and Stesmans, 2000), and MgO's barriers on GaN are 2.3 eV for holes and 0.1 for electrons, against a measured 1.2 and 2.8 (Supardan and colleagues, 2019)."], "against_photoemission": "This very pair wasn't compared. In the check's SiO₂ on GaN, the barrier for holes is within 0.1 eV of the median of 2 series of measurements (whose values span 1.2 eV). Nitrogen moves the valence edge, and this design may miss by another amount.", "quench_ps": 13.8, "partly_crystallised": false, "strongest_bragg_peak_of_the_cations": 0.213, "barriers_ev": {"electrons": 4.15, "holes": 0.92}, "r2scan_gap_at_one_k_point_ev": 0.035, "largest_force_left_ev_angstrom": 0.139, "structure_from_learned_potential": {"lattice_angstrom": [[9.567, 5.524, 0.0], [-9.567, 5.524, 0.0], [0.0, 0.0, 47.293]], "sites_fractional": [["Ga", 0.0062, 0.5127, 0.5945], ["Ga", 0.1708, 0.8333, 0.5915], ["Ga", 0.9983, 0.0022, 0.592], ["Ga", 0.1671, 0.3381, 0.5861], ["Ga", 0.3389, 0.6705, 0.5929], ["Ga", 0.3341, 0.1669, 0.5896], ["Ga", 0.4979, 0.4997, 0.5912], ["Ga", 0.6692, 0.8411, 0.5939], ["Ga", 0.504, 0.0036, 0.5908], ["Ga", 0.6654, 0.339, 0.5941], ["Ga", 0.8369, 0.6734, 0.5941], ["Ga", 0.8302, 0.1688, 0.5942], ["N", 0.1731, 0.6712, 0.5785], ["N", 0.3345, 0.0009, 0.5792], ["N", 0.168, 0.1705, 0.5797], ["N", 0.335, 0.5029, 0.5782], ["N", 0.5001, 0.8364, 0.5787], ["N", 0.4983, 0.3351, 0.5784], ["N", 0.6654, 0.6688, 0.581], ["N", 0.8367, 0.0075, 0.5787], ["N", 0.6663, 0.174, 0.5794], ["N", 0.8347, 0.504, 0.5813], ["N", 0.0065, 0.8375, 0.5794], ["N", 0.9993, 0.3393, 0.5817], ["Ga", 0.1677, 0.6671, 0.5378], ["Ga", 0.3335, 0.999, 0.5373], ["Ga", 0.1662, 0.1655, 0.5371], ["Ga", 0.3352, 0.5022, 0.5368], ["Ga", 0.5002, 0.8334, 0.5379], ["Ga", 0.5009, 0.3341, 0.5374], ["Ga", 0.6673, 0.668, 0.5387], ["Ga", 0.8331, 0.0008, 0.5381], ["Ga", 0.6667, 0.168, 0.5381], ["Ga", 0.8334, 0.5007, 0.5391], ["Ga", 0.0007, 0.8333, 0.538], ["Ga", 0.9973, 0.3339, 0.5381], ["N", 0.0, 0.5, 0.5248], ["N", 0.1667, 0.8333, 0.5248], ["N", 0.0, 0.0, 0.5248], ["N", 0.1667, 0.3333, 0.5248], ["N", 0.3333, 0.6667, 0.5248], ["N", 0.3333, 0.1667, 0.5248], ["N", 0.5, 0.5, 0.5248], ["N", 0.6667, 0.8333, 0.5248], ["N", 0.5, 0.0, 0.5248], ["N", 0.6667, 0.3333, 0.5248], ["N", 0.8333, 0.6667, 0.5248], ["N", 0.8333, 0.1667, 0.5248], ["Ga", 0.0, 0.5, 0.4834], ["Ga", 0.1667, 0.8333, 0.4834], ["Ga", 0.0, 0.0, 0.4834], ["Ga", 0.1667, 0.3333, 0.4834], ["Ga", 0.3333, 0.6667, 0.4834], ["Ga", 0.3333, 0.1667, 0.4834], ["Ga", 0.5, 0.5, 0.4834], ["Ga", 0.6667, 0.8333, 0.4834], ["Ga", 0.5, 0.0, 0.4834], ["Ga", 0.6667, 0.3333, 0.4834], ["Ga", 0.8333, 0.6667, 0.4834], ["Ga", 0.8333, 0.1667, 0.4834], ["N", 0.1667, 0.6667, 0.4699], ["N", 0.3333, 1.0, 0.4699], ["N", 0.1667, 0.1667, 0.4699], ["N", 0.3333, 0.5, 0.4699], ["N", 0.5, 0.8333, 0.4699], ["N", 0.5, 0.3333, 0.4699], ["N", 0.6667, 0.6667, 0.4699], ["N", 0.8333, 1.0, 0.4699], ["N", 0.6667, 0.1667, 0.4699], ["N", 0.8333, 0.5, 0.4699], ["N", 0.0, 0.8333, 0.4699], ["N", 1.0, 0.3333, 0.4699], ["Ga", 0.1667, 0.6667, 0.4285], ["Ga", 0.3333, 1.0, 0.4285], ["Ga", 0.1667, 0.1667, 0.4285], ["Ga", 0.3333, 0.5, 0.4285], ["Ga", 0.5, 0.8333, 0.4285], ["Ga", 0.5, 0.3333, 0.4285], ["Ga", 0.6667, 0.6667, 0.4285], ["Ga", 0.8333, 1.0, 0.4285], ["Ga", 0.6667, 0.1667, 0.4285], ["Ga", 0.8333, 0.5, 0.4285], ["Ga", 0.0, 0.8333, 0.4285], ["Ga", 1.0, 0.3333, 0.4285], ["N", 0.0, 0.5, 0.415], ["N", 0.1667, 0.8333, 0.415], ["N", 0.0, 0.0, 0.415], ["N", 0.1667, 0.3333, 0.415], ["N", 0.3333, 0.6667, 0.415], ["N", 0.3333, 0.1667, 0.415], ["N", 0.5, 0.5, 0.415], ["N", 0.6667, 0.8333, 0.415], ["N", 0.5, 0.0, 0.415], ["N", 0.6667, 0.3333, 0.415], ["N", 0.8333, 0.6667, 0.415], ["N", 0.8333, 0.1667, 0.415], ["Ga", 0.0, 0.5, 0.3736], ["Ga", 0.1667, 0.8333, 0.3736], ["Ga", 0.0, 0.0, 0.3736], ["Ga", 0.1667, 0.3333, 0.3736], ["Ga", 0.3333, 0.6667, 0.3736], ["Ga", 0.3333, 0.1667, 0.3736], ["Ga", 0.5, 0.5, 0.3736], ["Ga", 0.6667, 0.8333, 0.3736], ["Ga", 0.5, 0.0, 0.3736], ["Ga", 0.6667, 0.3333, 0.3736], ["Ga", 0.8333, 0.6667, 0.3736], ["Ga", 0.8333, 0.1667, 0.3736], ["N", 0.1667, 0.6667, 0.3601], ["N", 0.3333, 1.0, 0.3601], ["N", 0.1667, 0.1667, 0.3601], ["N", 0.3333, 0.5, 0.3601], ["N", 0.5, 0.8333, 0.3601], ["N", 0.5, 0.3333, 0.3601], ["N", 0.6667, 0.6667, 0.3601], ["N", 0.8333, 1.0, 0.3601], ["N", 0.6667, 0.1667, 0.3601], ["N", 0.8333, 0.5, 0.3601], ["N", 0.0, 0.8333, 0.3601], ["N", 1.0, 0.3333, 0.3601], ["H", 0.3333, 1.0, 0.3385], ["H", 0.1667, 0.1667, 0.3385], ["H", 0.3333, 0.5, 0.3385], ["H", 0.5, 0.8333, 0.3385], ["H", 0.6667, 0.6667, 0.3385], ["H", 0.6667, 0.1667, 0.3385], ["H", 0.8333, 0.5, 0.3385], ["H", 0.0, 0.8333, 0.3385], ["H", 1.0, 0.3333, 0.3385], ["Ga", 0.0044, 0.5054, 0.9999], ["Ga", 0.1586, 0.824, 0.9997], ["Ga", 0.9963, 0.0036, 0.9999], ["Ga", 0.1775, 0.3397, 0.0023], ["Ga", 0.3353, 0.667, 0.0025], ["Ga", 0.3261, 0.1613, 0.0005], ["Ga", 0.5069, 0.5052, 0.0035], ["Ga", 0.6684, 0.8361, 0.0033], ["Ga", 0.4963, 0.0039, 0.9996], ["Ga", 0.672, 0.3397, 0.9994], ["Ga", 0.8331, 0.6682, 0.0011], ["Ga", 0.8308, 0.169, 0.0027], ["N", 0.1675, 0.6662, 0.0142], ["N", 0.3274, 0.9959, 0.0128], ["N", 0.1645, 0.1674, 0.0134], ["N", 0.3393, 0.5022, 0.0158], ["N", 0.5001, 0.8395, 0.0126], ["N", 0.4979, 0.3303, 0.0112], ["N", 0.6688, 0.6687, 0.016], ["N", 0.8349, 0.0054, 0.0146], ["N", 0.6626, 0.1683, 0.013], ["N", 0.8387, 0.5038, 0.0138], ["N", 0.9998, 0.8384, 0.0124], ["N", 0.0056, 0.3376, 0.0116], ["Ga", 0.1663, 0.6667, 0.0556], ["Ga", 0.3324, 0.9989, 0.055], ["Ga", 0.1662, 0.1662, 0.0555], ["Ga", 0.3342, 0.5003, 0.0566], ["Ga", 0.5, 0.8346, 0.0553], ["Ga", 0.5, 0.3325, 0.0549], ["Ga", 0.6674, 0.6669, 0.0566], ["Ga", 0.8343, 0.0006, 0.056], ["Ga", 0.6653, 0.1666, 0.0552], ["Ga", 0.8343, 0.5007, 0.0553], ["Ga", 0.0001, 0.8341, 0.0548], ["Ga", 0.0011, 0.3347, 0.0552], ["N", 0.0, 0.5, 0.0684], ["N", 0.1667, 0.8333, 0.0684], ["N", 0.0, 0.0, 0.0684], ["N", 0.1667, 0.3333, 0.0684], ["N", 0.3333, 0.6667, 0.0684], ["N", 0.3333, 0.1667, 0.0684], ["N", 0.5, 0.5, 0.0684], ["N", 0.6667, 0.8333, 0.0684], ["N", 0.5, 0.0, 0.0684], ["N", 0.6667, 0.3333, 0.0684], ["N", 0.8333, 0.6667, 0.0684], ["N", 0.8333, 0.1667, 0.0684], ["Ga", 0.0, 0.5, 0.1098], ["Ga", 0.1667, 0.8333, 0.1098], ["Ga", 0.0, 0.0, 0.1098], ["Ga", 0.1667, 0.3333, 0.1098], ["Ga", 0.3333, 0.6667, 0.1098], ["Ga", 0.3333, 0.1667, 0.1098], ["Ga", 0.5, 0.5, 0.1098], ["Ga", 0.6667, 0.8333, 0.1098], ["Ga", 0.5, 0.0, 0.1098], ["Ga", 0.6667, 0.3333, 0.1098], ["Ga", 0.8333, 0.6667, 0.1098], ["Ga", 0.8333, 0.1667, 0.1098], ["N", 0.1667, 0.6667, 0.1234], ["N", 0.3333, 1.0, 0.1234], ["N", 0.1667, 0.1667, 0.1234], ["N", 0.3333, 0.5, 0.1234], ["N", 0.5, 0.8333, 0.1234], ["N", 0.5, 0.3333, 0.1234], ["N", 0.6667, 0.6667, 0.1234], ["N", 0.8333, 1.0, 0.1234], ["N", 0.6667, 0.1667, 0.1234], ["N", 0.8333, 0.5, 0.1234], ["N", 0.0, 0.8333, 0.1234], ["N", 1.0, 0.3333, 0.1234], ["Ga", 0.1667, 0.6667, 0.1647], ["Ga", 0.3333, 1.0, 0.1647], ["Ga", 0.1667, 0.1667, 0.1647], ["Ga", 0.3333, 0.5, 0.1647], ["Ga", 0.5, 0.8333, 0.1647], ["Ga", 0.5, 0.3333, 0.1647], ["Ga", 0.6667, 0.6667, 0.1647], ["Ga", 0.8333, 1.0, 0.1647], ["Ga", 0.6667, 0.1667, 0.1647], ["Ga", 0.8333, 0.5, 0.1647], ["Ga", 0.0, 0.8333, 0.1647], ["Ga", 1.0, 0.3333, 0.1647], ["N", 0.0, 0.5, 0.1783], ["N", 0.1667, 0.8333, 0.1783], ["N", 0.0, 0.0, 0.1783], ["N", 0.1667, 0.3333, 0.1783], ["N", 0.3333, 0.6667, 0.1783], ["N", 0.3333, 0.1667, 0.1783], ["N", 0.5, 0.5, 0.1783], ["N", 0.6667, 0.8333, 0.1783], ["N", 0.5, 0.0, 0.1783], ["N", 0.6667, 0.3333, 0.1783], ["N", 0.8333, 0.6667, 0.1783], ["N", 0.8333, 0.1667, 0.1783], ["Ga", 0.0, 0.5, 0.2197], ["Ga", 0.1667, 0.8333, 0.2197], ["Ga", 0.0, 0.0, 0.2197], ["Ga", 0.1667, 0.3333, 0.2197], ["Ga", 0.3333, 0.6667, 0.2197], ["Ga", 0.3333, 0.1667, 0.2197], ["Ga", 0.5, 0.5, 0.2197], ["Ga", 0.6667, 0.8333, 0.2197], ["Ga", 0.5, 0.0, 0.2197], ["Ga", 0.6667, 0.3333, 0.2197], ["Ga", 0.8333, 0.6667, 0.2197], ["Ga", 0.8333, 0.1667, 0.2197], ["N", 0.1667, 0.6667, 0.2332], ["N", 0.3333, 1.0, 0.2332], ["N", 0.1667, 0.1667, 0.2332], ["N", 0.3333, 0.5, 0.2332], ["N", 0.5, 0.8333, 0.2332], ["N", 0.5, 0.3333, 0.2332], ["N", 0.6667, 0.6667, 0.2332], ["N", 0.8333, 1.0, 0.2332], ["N", 0.6667, 0.1667, 0.2332], ["N", 0.8333, 0.5, 0.2332], ["N", 0.0, 0.8333, 0.2332], ["N", 1.0, 0.3333, 0.2332], ["H", 0.3333, 1.0, 0.2548], ["H", 0.1667, 0.1667, 0.2548], ["H", 0.3333, 0.5, 0.2548], ["H", 0.5, 0.8333, 0.2548], ["H", 0.6667, 0.6667, 0.2548], ["H", 0.6667, 0.1667, 0.2548], ["H", 0.8333, 0.5, 0.2548], ["H", 0.0, 0.8333, 0.2548], ["H", 1.0, 0.3333, 0.2548], ["O", 0.3607, 0.1546, 0.6305], ["O", 0.815, 0.3398, 0.9155], ["Si", 0.5055, 0.7789, 0.8416], ["Si", 0.2612, 0.5817, 0.8053], ["O", 0.5935, 0.5729, 0.871], ["O", 0.0877, 0.3438, 0.7153], ["O", 0.508, 0.0265, 0.6337], ["O", 0.6397, 0.4424, 0.7217], ["Si", 0.3661, 0.5162, 0.9508], ["O", 0.6358, 0.7396, 0.8281], ["O", 0.269, 0.4585, 0.6752], ["Si", 0.6906, 0.6989, 0.9516], ["O", 0.0001, 0.6339, 0.9115], ["O", 0.0522, 0.8742, 0.6727], ["O", 0.3075, 0.6034, 0.7305], ["O", 0.4014, 0.1734, 0.7292], ["O", 0.7415, 0.9756, 0.7324], ["N", 0.6671, 0.8872, 0.6306], ["O", 0.8618, 0.0333, 0.83], ["O", 0.5537, 0.0508, 0.724], ["Si", 0.7111, 0.6179, 0.8947], ["O", 0.2555, 0.0982, 0.9609], ["Si", 0.942, 0.8655, 0.6486], ["O", 0.527, 0.556, 0.9616], ["Si", 0.107, 0.8902, 0.8441], ["O", 0.1125, 0.9495, 0.7719], ["O", 0.2418, 0.8512, 0.6344], ["O", 0.5333, 0.6487, 0.6676], ["O", 0.4483, 0.0214, 0.9585], ["O", 0.8785, 0.6637, 0.7039], ["O", 0.8257, 0.1752, 0.9627], ["O", 0.535, 0.2402, 0.9228], ["Si", 0.1943, 0.6703, 0.6464], ["Si", 0.6337, 0.9317, 0.9065], ["O", 0.2887, 0.7177, 0.7874], ["O", 0.0008, 0.0593, 0.959], ["O", 0.7828, 0.5657, 0.7623], ["O", 0.1408, 0.2198, 0.8485], ["N", 0.3957, 0.0003, 0.7772], ["O", 0.3123, 0.4876, 0.7831], ["O", 0.8568, 0.6846, 0.8782], ["O", 0.5435, 0.4076, 0.7788], ["O", 0.9663, 0.0878, 0.8818], ["N", 0.6513, 0.9768, 0.6786], ["Si", 0.2603, 0.021, 0.7903], ["Si", 0.4318, 0.8746, 0.7893], ["N", 0.8378, 0.9077, 0.7773], ["O", 0.4225, 0.4374, 0.6316], ["Al", 0.2069, 0.532, 0.7004], ["O", 0.8051, 0.6631, 0.9629], ["O", 0.2364, 0.6754, 0.9171], ["Al", 0.8307, 0.8751, 0.8166], ["O", 0.0622, 0.1425, 0.7498], ["Si", 0.3595, 0.0113, 0.6466], ["Si", 0.3703, 0.529, 0.7492], ["Si", 0.4875, 0.0794, 0.9233], ["O", 0.7362, 0.0894, 0.7843], ["Si", 0.7892, 0.2529, 0.7807], ["Si", 0.1102, 0.6623, 0.9366], ["O", 0.622, 0.3673, 0.6308], ["Si", 0.9354, 0.328, 0.7269], ["O", 0.2973, 0.1819, 0.7931], ["Al", 0.7261, 0.456, 0.7948], ["O", 0.9499, 0.4766, 0.7204], ["O", 0.3433, 0.0407, 0.6789], ["O", 0.9671, 0.9107, 0.7264], ["O", 0.9337, 0.2794, 0.8488], ["Si", 0.9498, 0.4153, 0.8327], ["Si", 0.2753, 0.9675, 0.9489], ["Si", 0.3501, 0.1717, 0.6983], ["Si", 0.9914, 0.9738, 0.7585], ["O", 0.5115, 0.8142, 0.9269], ["O", 0.0463, 0.584, 0.6305], ["Al", 0.9259, 0.3442, 0.9411], ["N", 0.8245, 0.3702, 0.8071], ["O", 0.5468, 0.8499, 0.771], ["Si", 0.896, 0.1031, 0.9425], ["Si", 0.386, 0.5531, 0.653], ["O", 0.6904, 0.4913, 0.9143], ["Al", 0.3826, 0.3571, 0.7976], ["O", 0.0106, 0.0059, 0.6303], ["O", 0.4504, 0.4434, 0.8283], ["O", 0.7222, 0.5605, 0.8218], ["O", 0.0204, 0.2566, 0.9309], ["O", 0.3119, 0.369, 0.7381], ["O", 0.3212, 0.9887, 0.9157], ["Si", 0.1637, 0.2473, 0.7261], ["Si", 0.9662, 0.1539, 0.8504], ["O", 0.8584, 0.724, 0.6309], ["Si", 0.9777, 0.6421, 0.8774], ["O", 0.4958, 0.8941, 0.8217], ["N", 0.598, 0.8596, 0.8738], ["Si", 0.6151, 0.5023, 0.7504], ["O", 0.8293, 0.8475, 0.6755], ["O", 0.7858, 0.9989, 0.9205], ["N", 0.3195, 0.6365, 0.6321], ["O", 0.6963, 0.7191, 0.9177], ["O", 0.201, 0.1722, 0.7006], ["O", 0.3736, 0.6293, 0.8297], ["Si", 0.6847, 0.0516, 0.7108], ["Al", 0.8242, 0.5258, 0.726], ["Si", 0.4743, 0.3249, 0.6444], ["O", 0.3704, 0.5395, 0.9171], ["O", 0.2614, 0.3531, 0.962], ["O", 0.5967, 0.0573, 0.9062], ["O", 0.2147, 0.1954, 0.9073], ["N", 0.1584, 0.8052, 0.9585], ["O", 0.9612, 0.8478, 0.8292], ["Al", 0.6594, 0.8213, 0.6665], ["O", 0.7865, 0.1743, 0.6316], ["Al", 0.1711, 0.1922, 0.942], ["O", 0.5396, 0.5966, 0.7476], ["Si", 0.1327, 0.1329, 0.8781], ["O", 0.7022, 0.8359, 0.9658], ["Si", 0.6946, 0.3643, 0.9288], ["Si", 0.7158, 0.9521, 0.7666], ["Si", 0.3839, 0.6912, 0.9085], ["O", 0.8162, 0.2118, 0.7074], ["O", 0.0299, 0.5146, 0.9571], ["O", 0.2282, 0.9437, 0.8206], ["O", 0.1549, 0.0063, 0.869], ["Si", 0.9376, 0.8219, 0.6988], ["O", 0.4488, 0.3055, 0.6773], ["O", 0.3204, 0.617, 0.9654], ["Si", 0.6668, 0.0273, 0.6448], ["O", 0.9349, 0.5042, 0.8586], ["O", 0.1882, 0.6546, 0.6799], ["O", 0.103, 0.4907, 0.8162], ["Al", 0.5048, 0.1275, 0.7497], ["O", 0.6675, 0.2684, 0.764], ["O", 0.7212, 0.3671, 0.9624], ["N", 0.4405, 0.7586, 0.8756], ["O", 0.1093, 0.7617, 0.8606], ["Si", 0.5985, 0.5718, 0.8368], ["O", 0.9271, 0.304, 0.7603]]}, "structure_after_r2scan": {"lattice_angstrom": [[9.567, 5.524, 0.0], [-9.567, 5.524, 0.0], [0.0, 0.0, 47.293]], "sites_fractional": [["Ga", 0.0044, 0.5069, 0.5947], ["Ga", 0.1691, 0.8289, 0.5917], ["Ga", 0.9985, 0.0002, 0.5925], ["Ga", 0.1653, 0.3341, 0.5941], ["Ga", 0.3375, 0.6645, 0.5934], ["Ga", 0.331, 0.1626, 0.5899], ["Ga", 0.4948, 0.4951, 0.5913], ["Ga", 0.6678, 0.8365, 0.594], ["Ga", 0.5028, 1.0, 0.5912], ["Ga", 0.6641, 0.3355, 0.5945], ["Ga", 0.8357, 0.6701, 0.5943], ["Ga", 0.8302, 0.1664, 0.5947], ["N", 0.1719, 0.6674, 0.5788], ["N", 0.3337, 0.9972, 0.5794], ["N", 0.1667, 0.1666, 0.5798], ["N", 0.3327, 0.4981, 0.5786], ["N", 0.4989, 0.8333, 0.579], ["N", 0.497, 0.331, 0.5788], ["N", 0.6643, 0.6646, 0.581], ["N", 0.8351, 0.0037, 0.5791], ["N", 0.6647, 0.1704, 0.5798], ["N", 0.8331, 0.5011, 0.5815], ["N", 0.005, 0.8342, 0.5795], ["N", 0.9969, 0.3354, 0.5815], ["Ga", 0.1676, 0.6664, 0.5381], ["Ga", 0.3333, 0.9989, 0.5376], ["Ga", 0.1659, 0.1669, 0.5381], ["Ga", 0.3329, 0.4999, 0.5378], ["Ga", 0.4996, 0.8327, 0.5382], ["Ga", 0.5005, 0.3336, 0.5376], ["Ga", 0.6666, 0.6671, 0.5389], ["Ga", 0.8333, 0.0009, 0.5384], ["Ga", 0.6672, 0.1679, 0.5385], ["Ga", 0.8336, 0.5002, 0.5393], ["Ga", 0.0007, 0.8335, 0.5383], ["Ga", 0.9991, 0.3335, 0.5392], ["N", 0.0, 0.5, 0.5248], ["N", 0.1667, 0.8333, 0.5248], ["N", 0.0, 0.0, 0.5248], ["N", 0.1667, 0.3333, 0.5248], ["N", 0.3333, 0.6667, 0.5248], ["N", 0.3333, 0.1667, 0.5248], ["N", 0.5, 0.5, 0.5248], ["N", 0.6667, 0.8333, 0.5248], ["N", 0.5, 0.0, 0.5248], ["N", 0.6667, 0.3333, 0.5248], ["N", 0.8333, 0.6667, 0.5248], ["N", 0.8333, 0.1667, 0.5248], ["Ga", 0.0, 0.5, 0.4834], ["Ga", 0.1667, 0.8333, 0.4834], ["Ga", 0.0, 0.0, 0.4834], ["Ga", 0.1667, 0.3333, 0.4834], ["Ga", 0.3333, 0.6667, 0.4834], ["Ga", 0.3333, 0.1667, 0.4834], ["Ga", 0.5, 0.5, 0.4834], ["Ga", 0.6667, 0.8333, 0.4834], ["Ga", 0.5, 0.0, 0.4834], ["Ga", 0.6667, 0.3333, 0.4834], ["Ga", 0.8333, 0.6667, 0.4834], ["Ga", 0.8333, 0.1667, 0.4834], ["N", 0.1667, 0.6667, 0.4699], ["N", 0.3333, 1.0, 0.4699], ["N", 0.1667, 0.1667, 0.4699], ["N", 0.3333, 0.5, 0.4699], ["N", 0.5, 0.8333, 0.4699], ["N", 0.5, 0.3333, 0.4699], ["N", 0.6667, 0.6667, 0.4699], ["N", 0.8333, 1.0, 0.4699], ["N", 0.6667, 0.1667, 0.4699], ["N", 0.8333, 0.5, 0.4699], ["N", 0.0, 0.8333, 0.4699], ["N", 1.0, 0.3333, 0.4699], ["Ga", 0.1667, 0.6667, 0.4285], ["Ga", 0.3333, 1.0, 0.4285], ["Ga", 0.1667, 0.1667, 0.4285], ["Ga", 0.3333, 0.5, 0.4285], ["Ga", 0.5, 0.8333, 0.4285], ["Ga", 0.5, 0.3333, 0.4285], ["Ga", 0.6667, 0.6667, 0.4285], ["Ga", 0.8333, 1.0, 0.4285], ["Ga", 0.6667, 0.1667, 0.4285], ["Ga", 0.8333, 0.5, 0.4285], ["Ga", 0.0, 0.8333, 0.4285], ["Ga", 1.0, 0.3333, 0.4285], ["N", 0.0, 0.5, 0.415], ["N", 0.1667, 0.8333, 0.415], ["N", 0.0, 0.0, 0.415], ["N", 0.1667, 0.3333, 0.415], ["N", 0.3333, 0.6667, 0.415], ["N", 0.3333, 0.1667, 0.415], ["N", 0.5, 0.5, 0.415], ["N", 0.6667, 0.8333, 0.415], ["N", 0.5, 0.0, 0.415], ["N", 0.6667, 0.3333, 0.415], ["N", 0.8333, 0.6667, 0.415], ["N", 0.8333, 0.1667, 0.415], ["Ga", 0.0, 0.5, 0.3736], ["Ga", 0.1667, 0.8333, 0.3736], ["Ga", 0.0, 0.0, 0.3736], ["Ga", 0.1667, 0.3333, 0.3736], ["Ga", 0.3333, 0.6667, 0.3736], ["Ga", 0.3333, 0.1667, 0.3736], ["Ga", 0.5, 0.5, 0.3736], ["Ga", 0.6667, 0.8333, 0.3736], ["Ga", 0.5, 0.0, 0.3736], ["Ga", 0.6667, 0.3333, 0.3736], ["Ga", 0.8333, 0.6667, 0.3736], ["Ga", 0.8333, 0.1667, 0.3736], ["N", 0.1667, 0.6667, 0.3601], ["N", 0.3333, 1.0, 0.3601], ["N", 0.1667, 0.1667, 0.3601], ["N", 0.3333, 0.5, 0.3601], ["N", 0.5, 0.8333, 0.3601], ["N", 0.5, 0.3333, 0.3601], ["N", 0.6667, 0.6667, 0.3601], ["N", 0.8333, 1.0, 0.3601], ["N", 0.6667, 0.1667, 0.3601], ["N", 0.8333, 0.5, 0.3601], ["N", 0.0, 0.8333, 0.3601], ["N", 1.0, 0.3333, 0.3601], ["H", 0.3333, 1.0, 0.3385], ["H", 0.1667, 0.1667, 0.3385], ["H", 0.3333, 0.5, 0.3385], ["H", 0.5, 0.8333, 0.3385], ["H", 0.6667, 0.6667, 0.3385], ["H", 0.6667, 0.1667, 0.3385], ["H", 0.8333, 0.5, 0.3385], ["H", 0.0, 0.8333, 0.3385], ["H", 1.0, 0.3333, 0.3385], ["Ga", 0.0034, 0.5022, 0.9995], ["Ga", 0.1578, 0.8217, 0.9996], ["Ga", 0.9961, 0.0018, 0.9992], ["Ga", 0.1771, 0.3374, 0.0017], ["Ga", 0.3343, 0.664, 0.0024], ["Ga", 0.3258, 0.1588, 0.9998], ["Ga", 0.5059, 0.5033, 0.0031], ["Ga", 0.6683, 0.8334, 0.0028], ["Ga", 0.4957, 0.001, 0.9988], ["Ga", 0.6713, 0.3371, 0.9991], ["Ga", 0.8317, 0.6656, 0.001], ["Ga", 0.8305, 0.1666, 0.002], ["N", 0.1664, 0.6635, 0.0141], ["N", 0.3271, 0.9936, 0.0127], ["N", 0.1645, 0.1651, 0.0132], ["N", 0.3386, 0.4992, 0.0159], ["N", 0.4998, 0.8368, 0.0125], ["N", 0.4975, 0.3286, 0.0111], ["N", 0.6677, 0.6662, 0.0161], ["N", 0.8347, 0.0034, 0.0143], ["N", 0.6623, 0.1657, 0.0128], ["N", 0.8382, 0.5015, 0.0136], ["N", 0.9988, 0.8364, 0.0123], ["N", 0.0048, 0.3351, 0.0117], ["Ga", 0.166, 0.6663, 0.0554], ["Ga", 0.3324, 0.9988, 0.0547], ["Ga", 0.1661, 0.166, 0.0552], ["Ga", 0.3341, 0.4999, 0.0565], ["Ga", 0.5, 0.8345, 0.055], ["Ga", 0.4998, 0.3323, 0.0546], ["Ga", 0.6671, 0.6665, 0.0565], ["Ga", 0.8343, 0.0006, 0.0556], ["Ga", 0.6653, 0.1663, 0.0549], ["Ga", 0.8342, 0.5004, 0.055], ["Ga", 0.9999, 0.8341, 0.0546], ["Ga", 0.0009, 0.3344, 0.0549], ["N", 0.0, 0.5, 0.0684], ["N", 0.1667, 0.8333, 0.0684], ["N", 0.0, 0.0, 0.0684], ["N", 0.1667, 0.3333, 0.0684], ["N", 0.3333, 0.6667, 0.0684], ["N", 0.3333, 0.1667, 0.0684], ["N", 0.5, 0.5, 0.0684], ["N", 0.6667, 0.8333, 0.0684], ["N", 0.5, 0.0, 0.0684], ["N", 0.6667, 0.3333, 0.0684], ["N", 0.8333, 0.6667, 0.0684], ["N", 0.8333, 0.1667, 0.0684], ["Ga", 0.0, 0.5, 0.1098], ["Ga", 0.1667, 0.8333, 0.1098], ["Ga", 0.0, 0.0, 0.1098], ["Ga", 0.1667, 0.3333, 0.1098], ["Ga", 0.3333, 0.6667, 0.1098], ["Ga", 0.3333, 0.1667, 0.1098], ["Ga", 0.5, 0.5, 0.1098], ["Ga", 0.6667, 0.8333, 0.1098], ["Ga", 0.5, 0.0, 0.1098], ["Ga", 0.6667, 0.3333, 0.1098], ["Ga", 0.8333, 0.6667, 0.1098], ["Ga", 0.8333, 0.1667, 0.1098], ["N", 0.1667, 0.6667, 0.1234], ["N", 0.3333, 1.0, 0.1234], ["N", 0.1667, 0.1667, 0.1234], ["N", 0.3333, 0.5, 0.1234], ["N", 0.5, 0.8333, 0.1234], ["N", 0.5, 0.3333, 0.1234], ["N", 0.6667, 0.6667, 0.1234], ["N", 0.8333, 1.0, 0.1234], ["N", 0.6667, 0.1667, 0.1234], ["N", 0.8333, 0.5, 0.1234], ["N", 0.0, 0.8333, 0.1234], ["N", 1.0, 0.3333, 0.1234], ["Ga", 0.1667, 0.6667, 0.1647], ["Ga", 0.3333, 1.0, 0.1647], ["Ga", 0.1667, 0.1667, 0.1647], ["Ga", 0.3333, 0.5, 0.1647], ["Ga", 0.5, 0.8333, 0.1647], ["Ga", 0.5, 0.3333, 0.1647], ["Ga", 0.6667, 0.6667, 0.1647], ["Ga", 0.8333, 1.0, 0.1647], ["Ga", 0.6667, 0.1667, 0.1647], ["Ga", 0.8333, 0.5, 0.1647], ["Ga", 0.0, 0.8333, 0.1647], ["Ga", 1.0, 0.3333, 0.1647], ["N", 0.0, 0.5, 0.1783], ["N", 0.1667, 0.8333, 0.1783], ["N", 0.0, 0.0, 0.1783], ["N", 0.1667, 0.3333, 0.1783], ["N", 0.3333, 0.6667, 0.1783], ["N", 0.3333, 0.1667, 0.1783], ["N", 0.5, 0.5, 0.1783], ["N", 0.6667, 0.8333, 0.1783], ["N", 0.5, 0.0, 0.1783], ["N", 0.6667, 0.3333, 0.1783], ["N", 0.8333, 0.6667, 0.1783], ["N", 0.8333, 0.1667, 0.1783], ["Ga", 0.0, 0.5, 0.2197], ["Ga", 0.1667, 0.8333, 0.2197], ["Ga", 0.0, 0.0, 0.2197], ["Ga", 0.1667, 0.3333, 0.2197], ["Ga", 0.3333, 0.6667, 0.2197], ["Ga", 0.3333, 0.1667, 0.2197], ["Ga", 0.5, 0.5, 0.2197], ["Ga", 0.6667, 0.8333, 0.2197], ["Ga", 0.5, 0.0, 0.2197], ["Ga", 0.6667, 0.3333, 0.2197], ["Ga", 0.8333, 0.6667, 0.2197], ["Ga", 0.8333, 0.1667, 0.2197], ["N", 0.1667, 0.6667, 0.2332], ["N", 0.3333, 1.0, 0.2332], ["N", 0.1667, 0.1667, 0.2332], ["N", 0.3333, 0.5, 0.2332], ["N", 0.5, 0.8333, 0.2332], ["N", 0.5, 0.3333, 0.2332], ["N", 0.6667, 0.6667, 0.2332], ["N", 0.8333, 1.0, 0.2332], ["N", 0.6667, 0.1667, 0.2332], ["N", 0.8333, 0.5, 0.2332], ["N", 0.0, 0.8333, 0.2332], ["N", 1.0, 0.3333, 0.2332], ["H", 0.3333, 1.0, 0.2548], ["H", 0.1667, 0.1667, 0.2548], ["H", 0.3333, 0.5, 0.2548], ["H", 0.5, 0.8333, 0.2548], ["H", 0.6667, 0.6667, 0.2548], ["H", 0.6667, 0.1667, 0.2548], ["H", 0.8333, 0.5, 0.2548], ["H", 0.0, 0.8333, 0.2548], ["H", 1.0, 0.3333, 0.2548], ["O", 0.3587, 0.1451, 0.631], ["O", 0.8116, 0.3313, 0.9153], ["Si", 0.5081, 0.7701, 0.8427], ["Si", 0.2664, 0.569, 0.8068], ["O", 0.5898, 0.5566, 0.8701], ["O", 0.0844, 0.3268, 0.7155], ["O", 0.5055, 0.0156, 0.6342], ["O", 0.6368, 0.4243, 0.7207], ["Si", 0.364, 0.5124, 0.9501], ["O", 0.6386, 0.7265, 0.8278], ["O", 0.2655, 0.4465, 0.6756], ["Si", 0.6894, 0.6927, 0.9508], ["O", 0.9964, 0.6208, 0.9117], ["O", 0.0501, 0.8653, 0.6732], ["O", 0.2998, 0.585, 0.7313], ["O", 0.401, 0.1603, 0.7297], ["O", 0.7417, 0.961, 0.7327], ["N", 0.6629, 0.873, 0.6312], ["O", 0.8589, 0.021, 0.8315], ["O", 0.5548, 0.0365, 0.7257], ["Si", 0.7054, 0.605, 0.8941], ["O", 0.2553, 0.0931, 0.9605], ["Si", 0.9397, 0.8574, 0.649], ["O", 0.5247, 0.5533, 0.9616], ["Si", 0.1101, 0.8849, 0.8448], ["O", 0.1099, 0.9332, 0.7727], ["O", 0.2392, 0.842, 0.6348], ["O", 0.5284, 0.6355, 0.6693], ["O", 0.4454, 0.0115, 0.9581], ["O", 0.8736, 0.647, 0.7023], ["O", 0.8295, 0.1724, 0.9622], ["O", 0.5324, 0.2281, 0.9229], ["Si", 0.1919, 0.6598, 0.647], ["Si", 0.6317, 0.9181, 0.9053], ["O", 0.2904, 0.7043, 0.7893], ["O", 0.0025, 0.0577, 0.9586], ["O", 0.7796, 0.5497, 0.7611], ["O", 0.1394, 0.2158, 0.8483], ["N", 0.3949, 0.9852, 0.7778], ["O", 0.3159, 0.477, 0.784], ["O", 0.8532, 0.671, 0.8786], ["O", 0.5401, 0.3926, 0.7777], ["O", 0.9714, 0.0806, 0.8825], ["N", 0.6459, 0.962, 0.6791], ["Si", 0.2591, 0.0052, 0.7905], ["Si", 0.4333, 0.8614, 0.7898], ["N", 0.8369, 0.894, 0.7782], ["O", 0.4249, 0.4308, 0.6325], ["Al", 0.2017, 0.5183, 0.7006], ["O", 0.801, 0.6546, 0.9632], ["O", 0.2374, 0.6726, 0.9182], ["Al", 0.8299, 0.864, 0.8174], ["O", 0.0566, 0.1235, 0.7498], ["Si", 0.3575, 0.0014, 0.6469], ["Si", 0.3665, 0.513, 0.7494], ["Si", 0.4855, 0.0675, 0.9223], ["O", 0.7365, 0.0757, 0.7845], ["Si", 0.7898, 0.2393, 0.781], ["Si", 0.1086, 0.6571, 0.9365], ["O", 0.6197, 0.3542, 0.6316], ["Si", 0.9328, 0.3124, 0.7265], ["O", 0.2961, 0.166, 0.7937], ["Al", 0.7236, 0.4375, 0.7935], ["O", 0.9477, 0.4612, 0.7199], ["O", 0.3438, 0.0294, 0.6793], ["O", 0.962, 0.8871, 0.7274], ["O", 0.9299, 0.269, 0.8505], ["Si", 0.9518, 0.4043, 0.8329], ["Si", 0.2733, 0.9611, 0.9483], ["Si", 0.349, 0.159, 0.6988], ["Si", 0.9883, 0.9559, 0.7589], ["O", 0.5129, 0.803, 0.9271], ["O", 0.0444, 0.5733, 0.631], ["Al", 0.928, 0.3405, 0.9398], ["N", 0.8281, 0.3587, 0.8073], ["O", 0.5468, 0.8357, 0.7713], ["Si", 0.8958, 0.0978, 0.9413], ["Si", 0.3831, 0.5423, 0.6535], ["O", 0.682, 0.4807, 0.9149], ["Al", 0.3816, 0.3417, 0.7969], ["O", 0.008, 0.9979, 0.6309], ["O", 0.4498, 0.4273, 0.8276], ["O", 0.7201, 0.5418, 0.821], ["O", 0.0213, 0.2519, 0.9299], ["O", 0.3042, 0.3502, 0.7399], ["O", 0.3187, 0.9789, 0.9153], ["Si", 0.1588, 0.2304, 0.7264], ["Si", 0.9641, 0.1443, 0.851], ["O", 0.8576, 0.7157, 0.6314], ["Si", 0.9768, 0.6332, 0.8773], ["O", 0.5001, 0.8834, 0.8219], ["N", 0.6056, 0.8436, 0.8736], ["Si", 0.6119, 0.4856, 0.7493], ["O", 0.8262, 0.8358, 0.6762], ["O", 0.7834, 0.9893, 0.9206], ["N", 0.3197, 0.6297, 0.6329], ["O", 0.6947, 0.7092, 0.9172], ["O", 0.1985, 0.1565, 0.7012], ["O", 0.3772, 0.6166, 0.8318], ["Si", 0.6823, 0.0358, 0.7112], ["Al", 0.8218, 0.5109, 0.7246], ["Si", 0.4724, 0.3151, 0.6449], ["O", 0.3658, 0.5333, 0.9167], ["O", 0.2611, 0.3487, 0.9619], ["O", 0.5952, 0.0447, 0.9059], ["O", 0.2212, 0.1962, 0.9068], ["N", 0.1551, 0.7998, 0.9586], ["O", 0.9616, 0.8409, 0.8313], ["Al", 0.655, 0.8073, 0.6669], ["O", 0.7834, 0.1606, 0.6322], ["Al", 0.1721, 0.1902, 0.9409], ["O", 0.5354, 0.5794, 0.7466], ["Si", 0.1386, 0.1314, 0.8775], ["O", 0.7056, 0.8303, 0.9658], ["Si", 0.6907, 0.3545, 0.9285], ["Si", 0.7157, 0.9379, 0.7668], ["Si", 0.3829, 0.6876, 0.9076], ["O", 0.8126, 0.196, 0.7074], ["O", 0.0286, 0.5088, 0.9573], ["O", 0.2274, 0.9285, 0.821], ["O", 0.1657, 0.0079, 0.8686], ["Si", 0.9334, 0.8064, 0.6987], ["O", 0.4451, 0.2936, 0.6778], ["O", 0.3163, 0.6091, 0.9659], ["Si", 0.6637, 0.0139, 0.6453], ["O", 0.9402, 0.4984, 0.8583], ["O", 0.1852, 0.6432, 0.6804], ["O", 0.1079, 0.4753, 0.8178], ["Al", 0.5033, 0.114, 0.7504], ["O", 0.6646, 0.2557, 0.7659], ["O", 0.7182, 0.359, 0.9622], ["N", 0.433, 0.7633, 0.8758], ["O", 0.1112, 0.7598, 0.863], ["Si", 0.598, 0.5579, 0.8355], ["O", 0.9246, 0.2896, 0.7599]]}, "definitions": "The barrier for holes is the channel's valence edge less the insulator's, and that for electrons is the insulator's conduction edge less the channel's. By our own rule, the glass's valence edge passes over one filled level for every 20 anions, which in oxides usually puts it 0.2 to 0.7 eV under the highest, and with nitrogen can put it further. Its conduction edge passes over up to as many empty levels that are spread over fewer than ten atoms.", "run_times": ["r²SCAN and HSE06 on the channel's crystal (4 atoms): 11 s on 16 vCPUs (Intel Xeon).", "melt, quench and vibrations of the glass with PET-MAD, 6 runs (118 atoms): 1,769 to 3,896 s each on 4 vCPUs (AMD EPYC).", "r²SCAN relaxation of the glass in the DFT code, 6 runs (118 atoms): 90 to 330 s each on 16 vCPUs (AMD EPYC, Intel Xeon).", "levels of the glass in the DFT code, once with HSE06 and twice with dielectric-dependent PBE0, 6 runs (118 atoms): 316 to 517 s each on 16 vCPUs (AMD EPYC, Intel Xeon).", "melt and quench of the insulator on the channel with PET-MAD, 10 runs (303 atoms): 811 to 2,519 s each on 16 vCPUs (AMD EPYC, Intel Xeon).", "r²SCAN relaxation of the stack in the DFT code, 10 runs (393 atoms): 406 to 1,847 s each on 16 vCPUs (AMD EPYC, Intel Xeon)."]}